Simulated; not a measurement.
{"formula": "AuBe5", "space_group": "F-43m", "property": "electric field gradients and quadrupole couplings", "method": {"name": "r²SCAN", "program": "dft", "known_error": "In our tests on 74 crystals, 83 quadrupole couplings of various elements lay typically 10% from the measured ones, and within 25% four times in five, though small ones can be far off."}, "notes": ["The gradients are for atoms at rest. Vzz is the tensor's principal value of largest size. A coupling is the size of eQVzz/h, for the isotope's tabulated quadrupole moment Q (Stone, IAEA, INDC(NDS)-0833, 2021). A site's number counts its element's sites in the structure's order.", "Spin–orbit coupling is left out, which can move the gradients at and beside Au. In our tests it moved some heavy elements' by next to nothing, and Bi's in Bi₂Se₃ by over half."], "values": {"sites": {"Au": {"Vzz_1e21_V_per_m2": 0.0}, "Be1": {"Vzz_1e21_V_per_m2": 0.0}, "Be2": {"Vzz_1e21_V_per_m2": -0.49, "asymmetry": 0.0, "Vzz_axis": "along ⟨111⟩", "isotope": "9Be", "quadrupole_coupling_size_MHz": 0.627, "highest_NQR_line_MHz": 0.314}}}, "structure": {"cell": {"a": 6.099}, "sites": [["Au", "4a", 0, 0, 0], ["Be", "4c", 0.25, 0.25, 0.25], ["Be", "16e", 0.6247, 0.6247, 0.6247]], "relaxed_in": "r²SCAN", "starting_structure": "a measured one from the Crystallography Open Database"}, "ground_state": {"method": "r²SCAN", "program": "dft", "energy_above_hull_meV_per_atom": 0, "magnetic_order": "none"}, "run_times": {"this_property": ["r²SCAN single point with electric field gradients, 2 runs (6 atoms): 4 s (15×15×15 k-mesh) and 6 s (19×19×19 k-mesh) on 4 vCPUs (AMD EPYC)."]}}